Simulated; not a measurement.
{"formula": "BaSc2Sb2O", "space_group": "P4/mmm", "property": "optical response and colour of a metal", "method": {"name": "r²SCAN+rVV10", "program": "dft", "known_error": "In our tests on 21 metals, its reflectance near 633 nm missed the measured one by 4 percentage points in the median, but by 19 to 28 in copper, TiN and AuAl₂, and in an earlier test by 38 in VN."}, "notes": ["The spectrum is that of independent particles, without local fields or spin–orbit coupling. The free electrons' damping isn't calculated, but taken as 0.1 eV. The transitions between bands are smeared by 0.1 eV, and their lifetimes, which would smooth peaks and dips, are left out.", "A reflectance is a flat surface's at normal incidence, and the colour is that of its mirror reflection in daylight. They and ε are means over polarisations. The film is free-standing and has that mean ε, and the sunlight is AM1.5G. The sphere is far smaller than the wavelength, and a value for a range is a mean over photon energy. The dip is the lowest clear local minimum from 390 to 750 nm, and its place is only rough.", "The lowest plasmon is taken as the first energy at which ε₁ rises through zero with an ε₂ under 2, or under 5 if that zero is sharp. The strongest peak of energy loss can lie far higher. Over 8 eV ε₁ often grazes zero, so the plasmon can be many eV wide, and another zero could have counted. Its energy hasn't been tested against measurement."], "values": {"unscreened_plasma_energy_of_free_electrons_eV": 1.89, "least_unscreened_plasma_energy_over_polarisations_eV": 1.47, "polarisation_of_plasmon_and_onset": "along c", "lowest_plasmon_eV": 12.03, "interband_onset_eV": null, "reflectance_percent": {"450 nm": 37, "550 nm": 35, "633 nm": 32, "650 nm": 32}, "permittivity_at_633_nm": {"ε1": 9.5, "ε2": 6.9}, "dip_in_reflectance": {"wavelength_nm": 740, "reflectance_percent": 31}, "interband_ε2": {"0.5 eV": 7.0, "0.75 eV": 8.8, "1 eV": 8.3, "1.25 eV": 8.4, "1.5 eV": 7.3, "2 eV": 7.0, "3 eV": 11, "5 eV": 8.7}, "colour_CIELAB": {"L*": 66, "a*": -2, "b*": -3, "C*": 4}, "sunlight_absorbed_by_an_opaque_piece_percent": 64, "daylight_through_a_10_nm_film_percent": 42, "width_of_hyperbolic_range_eV": 0.0, "absorption_of_a_small_sphere_in_water_um2_per_um3": {"400 to 700 nm": 11, "700 to 1350 nm": 6.0}, "mean_interband_ε2_from_800_to_2500_nm": 8.1}, "structure": {"cell": {"a": 4.361, "c": 7.816}, "sites": [["Ba", "1a", 0, 0, 0], ["Sc", "2e", 0, 0.5, 0.5], ["Sb", "2h", 0.5, 0.5, 0.2415], ["O", "1b", 0, 0, 0.5]], "relaxed_in": "r²SCAN+rVV10", "starting_structure": "a calculated one from the Alexandria database"}, "ground_state": {"method": "r²SCAN+rVV10", "program": "dft", "energy_above_hull_meV_per_atom": 20, "magnetic_order": "none"}, "notes_on_the_results": {"notes": ["The free electrons' plasma energy is 1.89 eV (1.5 across c and 2.5 along c). The plasmon is given for light polarised along c, where the crystal conducts best. That polarisation's ε₁ first rises through zero at 0.89 eV, but with an ε₂ of 15 that is too damped to count as a plasmon. The lowest zero that is sharp, or has little loss, is the plasmon at 12.03 eV.", "Up to 8 eV, the mean ε₂ of the transitions between bands has a local peak of 11 at 3.2 eV. For light polarised along c, the ε₂ of the transitions between bands is already over 1 at 0.3 eV, the lowest energy that is looked at, so no onset is given. A clear window, in which it stays under 1 just above the plasmon, is looked for only where the plasmon lies under 5 eV.", "At 633 nm, depending on the polarisation, it reflects 35% across c and 27% along c, a contrast of 8 points.", "The absorption of a small sphere of it in water has no strong, clear peak between 0.5 and 5 eV, but rises to 53 μm² per μm³ by 5 eV. The sphere's plasmon needs ε₁ near −3.5 and a small ε₂.", "From 4.90 eV to 5.92 eV, ε₁ is negative for one polarisation and positive for another, and that is the widest of several such stretches. But to count as hyperbolic it has to be larger in size than ε₂ in both, and no such range is 0.05 eV wide. Within that stretch it comes nearest at 5.20 eV, where ε is 0.69 + 7.2i across c and −3.2 + 11i along c."]}, "run_times": {"this_property": ["r²SCAN+rVV10 single point with independent-particle optics (6 atoms, 384 k-points, 192-point k-mesh for the optics, 92 bands, k·p interpolation between the k-points): 40 s on 4 vCPUs (AMD EPYC)."]}}